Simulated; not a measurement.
{"formula": "Ba3In2Si2", "space_group": "Immm", "property": "orbital make-up of the electronic states", "method": {"name": "r²SCAN, with Löwdin's projections of the states", "program": "our DFT code", "known_error": "In our tests on 61 crystals, our DFT code and VASP agreed within 0.05 eV on a centre and 1 point on a share nine times in ten, but another choice of orbitals often changes a share by 10 to 60% of itself, and typically moves a centre by 0.1 eV, or by 0.3 for an early metal's d and 0.7 for a metal's p."}, "notes": ["Our DFT code projects the states on free atoms' orbitals, made orthogonal by Löwdin's method, and our own script averages over energy, so counts and shares are approximate.", "A shell's centre is the mean energy of the middle 80% of its filled states, over all its element's atoms, and its marks are the means around their 10% and 90% points. Its count includes its share of the bonds, so a formally empty shell has one too.", "Energies are from the Fermi level, and states are counted down to −17 eV. A shell may have gaps between its marks, so its centre is a mean and needn't be a level. Weight in a distant band can pull a mark far out, and the centre too.", "Densities of states are of both spins, and are converged to about 5%, except beside narrow peaks and in dips. Those at the Fermi level are averaged over about 0.1 eV, so beside a steep edge they take in its tail.", "The rest of the states lies in shells that aren't named, such as most elements' outer s, or in no orbital, as between the atoms. Most metals' empty p shells aren't projected on, so their neighbours' counts and shares take in part of that weight.", "The empty d shell of Ba is projected on for the shares, and not for the counts.", "The d shell of Ba is wide enough to take in part of the neighbours' states, so its weight at the Fermi level can be too high.", "These states are calculated without spin–orbit coupling, which would split Ba 5p and In 5p."], "structure": {"cell": {"a": 4.471, "b": 5.164, "c": 20.664}, "sites": [["Ba", "2a", 0, 0, 0], ["Ba", "4j", 0.5, 0, 0.1861], ["In", "4i", 0, 0, 0.4319], ["Si", "4j", 0.5, 0, 0.3595]], "relaxed_in": "r²SCAN", "starting_structure": "a calculated one from the Open Quantum Materials Database"}, "values": {"filled_shells": {"Ba 5p": {"electrons_per_atom": 6.0, "centre_eV": -13.99, "lower_mark_eV": -14.3, "upper_mark_eV": -13.7}, "In 5s": {"electrons_per_atom": 1.2, "centre_eV": -5.85, "lower_mark_eV": -8.2, "upper_mark_eV": -2.9}, "In 5p": {"electrons_per_atom": 2.5, "centre_eV": -2.46, "lower_mark_eV": -8.3, "upper_mark_eV": -0.4}, "Si 3p": {"electrons_per_atom": 3.7, "centre_eV": -1.68, "lower_mark_eV": -4.5, "upper_mark_eV": -0.7}}, "states_at_the_fermi_level_per_eV_per_atom": 0.38, "mean_states_per_eV_per_atom_in_ranges_from_the_fermi_level": {"−1.5 to 0 eV": 0.67, "−0.3 to 0 eV": 0.46, "0 to 0.3 eV": 0.33, "0 to 1.5 eV": 0.55}, "shares_at_the_fermi_level_percent": {"Ba 5d": 59, "In 5p": 20, "Si 3p": 14, "In 5s": 3, "the rest": 5}, "states_at_the_fermi_level_per_eV_per_atom_of_its_element": {"Ba 5d": 0.52, "In 5s": 0.036, "In 5p": 0.27, "Si 3p": 0.19}}, "ground_state": {"method": "r²SCAN", "program": "our DFT code", "energy_above_hull_meV_per_atom": 61, "magnetic_order": "none"}, "notes_on_the_results": {"notes": ["Within 1.5 eV of the Fermi level the density of states, per eV and atom and averaged over about 0.1 eV, is highest (1.09) at −1.10 eV. It stays above half of that from −2.08 to −0.73 eV, which reaches beyond those 1.5 eV. Within 1.5 eV of the Fermi level it is lowest (0.32) at +0.20 eV."]}, "run_times": {"this_property": ["Our DFT code, r²SCAN single point with density of states, 2 runs (7 atoms, 8×8×8 k-mesh, 15×15×15 k-mesh for the density of states): 31 to 77 s each on 16 vCPUs.", "Of these, the runs added for the analysis of the shells (methods run: r²SCAN) used 21 vCPU-minutes.", "Of these, the runs added for the analysis of the Fermi level (methods run: r²SCAN) used 8.3 vCPU-minutes.", "A calculation may also rest on runs that weren't added for it."]}}